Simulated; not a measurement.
{"subject": "Segregation of N as an interstitial to the (112)[1-10] symmetric tilt boundary of MoSi2 (C11b)", "series": ["Guests as interstitials at the (112)[1-10] symmetric tilt boundary of MoSi2 (C11b), in which the guest changes", "N as an interstitial at the grain boundaries of MoSi2 (C11b), in which the boundary changes"], "method": "Plane-wave PAW r²SCAN, at a cutoff of 510 eV, with no spin–orbit coupling, zero-point energy or entropy. The periodic cell has 168 sites and one guest for every 0.82 nm² of the boundary, 9.1 Å from its images. Its size is fixed, and its second boundary, whose atoms are held, is 14.1 Å away. The learned potential PET-MAD proposed forms at the boundary from 57 starts. r²SCAN relaxed 9 of those forms, mostly the likeliest to be lowest. The perfect crystal, in a cell of 81 sites, was searched likewise. Throughout, the perfect crystal included, the guest is an added atom. It may prefer another sort of site, which isn't compared here. A guest beside a vacancy wasn't tried, and a large one may lie lower there. Relaxations ran to 0.015 eV/Å, looser than the program's default, on 5 k-points with a Gaussian smearing of 0.25 eV. Each energy is a single point on 24 k-points, at a smearing of 0.15 eV, with a search for lower electronic states, extrapolated to no smearing. In those the program solves a few k-points and interpolates to the rest, which isn't its default, and the search's trials take a coarser mesh. The other cells' meshes are about as dense. The other methods are such single points on r²SCAN's lowest structures, scaled to their own volume of MoSi2: PBEsol (480 eV, lengths × 0.9978) and RPBE (480 eV, lengths × 1.0101). Neighbours are an element's atoms up to 1.25 times as far as its nearest. A Bader charge is left out where the program warned that the basins are ill-defined. A segregation energy is a form's energy less that of the guest's lowest form in the perfect crystal, so a negative one means that the boundary binds it. The perfect crystal's lowest form was also relaxed in r²SCAN in a cell of 432 sites. That changes its lowest energy by -0.02 eV in r²SCAN, -0.02 eV in PBEsol and -0.03 eV in RPBE, and the segregation energies count from there. Whether the guest would dissolve or precipitate isn't tested.", "known_errors": "In our tests on 6 cases in conducting compounds, twice the area moved the lowest segregation energy by 0.03 eV on average (3% of the mean size, and at most 0.05 eV), and the change in the work of separation by 0.02 eV on average (2% of the mean size, and at most 0.03 eV). Harder searches on other potentials found a form over 0.05 eV lower, in the bulk or at the boundary, in 1 of 20 random cases, and on the faces in 1 of 20. The wider cells were of NiAl, RuAl and TiN, the searches were in those, ZrN and TaN, and neither had a silicide or an antisite. An added guest in a conducting compound has many forms. In MoSi2 and WSi2 a defect's energy can converge slowly with the cell's size. So a weak binding's sign may differ at a lower coverage. ", "lab_check": "Too few measurements could be compared to pass or fail our segregation energies in conducting compounds. Against the only one, a loosely measured free energy in NiAl, r²SCAN bound the guest too strongly, by 438% of the measured size.", "clean_boundary": {"method": "r²SCAN", "crystal": "C11b", "disorientation_deg": 60.05, "energy_J_m2": 1.623, "excess_volume_A": 0.39, "work_of_separation_J_m2": 3.45, "roomiest_hole_radius_A": 2.3, "roomiest_hole_radius_in_the_bulk_A": 1.73, "repeat_in_coincidence_cells": 1, "found_by": "A search of 1,605 trials on interatomic potentials, ranked by the learned PET-MAD, varied the grains' slide, the boundary's number of atoms and its repeat, at the crystal's composition. r²SCAN relaxed the lowest candidates, and this is the lowest of those that ended soundly, or the simplest that ties with it."}, "in_the_perfect_crystal": [{"form": "interstitial", "r²SCAN": {"nearest_site_of_the_clean_cell_A": 1.64, "guest_to_neighbours_A": {"Si": [1.75, 1.75], "Mo": [2.05, 2.05]}, "guest_Voronoi_volume_A3": 8.5, "largest_move_of_the_host_A": 0.2, "guest_Bader_charge_e": -2.16}}, {"form": "interstitial", "r²SCAN": {"nearest_site_of_the_clean_cell_A": 1.41, "guest_to_neighbours_A": {"Si": [1.72, 1.72], "Mo": [1.97, 2.35, 2.35]}, "guest_Voronoi_volume_A3": 9.6, "largest_move_of_the_host_A": 0.39, "guest_Bader_charge_e": -2.12, "above_the_lowest_eV": 0.49}}], "at_the_boundary": [{"form": "interstitial, 0.6 Å from the plane", "such_places_per_nm2": 19.56, "r²SCAN": {"nearest_site_of_the_clean_cell_A": 1.14, "guest_to_neighbours_A": {"Si": [1.71, 1.81, 1.82], "Mo": [2.31, 2.56]}, "guest_Voronoi_volume_A3": 10.5, "largest_move_of_the_host_A": 0.6, "guest_Bader_charge_e": -2.34, "segregation_energy_eV": -1.55}}, {"form": "interstitial, on the plane", "such_places_per_nm2": 9.78, "r²SCAN": {"nearest_site_of_the_clean_cell_A": 1.57, "guest_to_neighbours_A": {"Si": [1.8, 1.8], "Mo": [2.03, 2.51, 2.51]}, "guest_Voronoi_volume_A3": 12.0, "largest_move_of_the_host_A": 0.42, "guest_Bader_charge_e": -2.02, "segregation_energy_eV": -1.33}}, {"form": "interstitial, 1.4 Å from the plane", "such_places_per_nm2": 19.56, "r²SCAN": {"nearest_site_of_the_clean_cell_A": 1.64, "guest_to_neighbours_A": {"Si": [1.76, 1.77], "Mo": [2.06, 2.07]}, "guest_Voronoi_volume_A3": 9.8, "largest_move_of_the_host_A": 0.32, "guest_Bader_charge_e": -2.12, "segregation_energy_eV": -1.33}}, {"form": "interstitial, 1.3 Å from the plane", "such_places_per_nm2": 19.56, "r²SCAN": {"nearest_site_of_the_clean_cell_A": 1.64, "guest_to_neighbours_A": {"Si": [1.79, 1.86], "Mo": [2.0, 2.02]}, "guest_Voronoi_volume_A3": 10.8, "largest_move_of_the_host_A": 0.34, "guest_Bader_charge_e": -2.04, "segregation_energy_eV": -0.96}}, {"form": "interstitial, 2.5 Å from the plane", "such_places_per_nm2": 9.78, "r²SCAN": {"nearest_site_of_the_clean_cell_A": 1.41, "guest_to_neighbours_A": {"Si": [1.74, 1.75], "Mo": [2.0, 2.31, 2.31]}, "guest_Voronoi_volume_A3": 9.8, "largest_move_of_the_host_A": 0.45, "guest_Bader_charge_e": -2.1, "segregation_energy_eV": -0.85}}, {"form": "interstitial, on the plane", "such_places_per_nm2": 4.89, "r²SCAN": {"nearest_site_of_the_clean_cell_A": 2.21, "guest_to_neighbours_A": {"Mo": [2.06, 2.07, 2.23, 2.23], "Si": [2.41, 2.41, 2.83, 2.83, 3.0, 3.0, 3.0, 3.0]}, "guest_Voronoi_volume_A3": 10.8, "largest_move_of_the_host_A": 0.23, "segregation_energy_eV": -0.77}}], "lowest_form": {"segregation_energy_eV": {"r²SCAN": -1.55, "PBEsol": -1.21, "RPBE": -1.2}, "agreement": "The methods agree on the sign. In r²SCAN, PBEsol and RPBE the boundary binds the guest. They span 0.35 eV, or 23% of the largest."}, "cohesion": {"method": "The cell is parted at the weakest cut that was found for the clean boundary (others may be as weak) by 13 Å of vacuum, with a dipole correction, and relaxed. The change in the work of separation is the guest's energy on the faces less that in its lowest form at the boundary (Rice and Wang's measure), so a positive one strengthens it and a negative one embrittles it. This is ideal brittle parting, with no plasticity, and it matters only as far as the guest gathers there. r²SCAN relaxed 3 of the potential's forms on the faces.", "lab_check": "Too few measurements could be compared to pass or fail our changes to cohesion in conducting compounds. r²SCAN had the right sign for 0 of 2 guests that mechanical tests find to strengthen NiAl's boundaries, or for 2 of 2 with the guest left where the cut finds it. No other compound was checked.", "with_the_guest_in_its_lowest_form_on_or_just_under_either_face": {"form": "added, 0.7 Å beyond the outermost plane of a face that ends in Si", "r²SCAN": {"guest_to_neighbours_A": {"Si": [1.71], "Mo": [1.84]}, "largest_move_of_the_host_A": 0.36, "guest_Bader_charge_e": -1.54, "change_in_work_function_eV": 0.15, "segregation_energy_eV": -3.32}, "change_in_work_of_separation_eV_per_guest": {"r²SCAN": -1.76, "PBEsol": -1.87, "RPBE": -1.99}, "at_this_coverage": {"r²SCAN": {"J_m2": -0.34, "percent_of_the_clean_work": -10.0}}, "agreement": "The methods agree on the sign. In r²SCAN, PBEsol and RPBE it lowers the work of separation of the boundary. They span 0.23 eV, or 12% of the largest."}, "with_the_guest_left_where_that_cut_finds_it": "the same form"}, "structure": {"about": "The lowest form at the boundary, relaxed in r²SCAN, in Å, from the guest outwards. The boundary is normal to z.", "cell": [[9.056, 0.0, 0.0], [4.528, 9.035, 0.0], [0.0, 0.0, 28.2]], "atoms": "N 0.00 0.00 0.00; Si -1.33 -0.70 -0.82; Si -0.77 -0.46 1.57; Si 1.52 0.69 -0.72; Mo 1.58 -1.59 0.55; Mo -0.92 1.70 -1.69; Si 1.59 0.75 2.04; Si 1.45 -1.69 -2.18; Si -0.79 -0.57 -3.07; Si -3.20 0.75 -0.76; Mo -0.74 1.78 2.80; Mo 1.59 2.95 0.61; Mo -0.84 -2.86 -1.70; Mo -3.11 -1.60 0.58; Si -3.01 0.72 1.94; Si 3.70 -0.63 -0.58; Mo 1.43 0.58 -3.50; Si 1.40 2.84 -2.15; Mo -0.74 -2.72 2.74; Si 1.51 -1.61 3.32; Si -0.80 3.88 -0.57; Si 1.45 -3.82 -0.78; Si 3.78 -0.56 1.71; Si -0.74 -0.49 4.09; Mo -3.04 2.92 0.56; Si -3.15 -1.73 -2.30; Si -0.71 3.96 1.69; Mo 3.72 1.72 -1.66; Si 1.52 -3.79 1.90; Si -0.84 1.71 -4.21; Si 1.52 2.92 3.33; Si -3.01 -1.61 3.30; Si -3.09 2.86 -2.23; Mo -3.11 0.57 -3.58; Si 3.69 -0.55 -3.01; Mo 1.52 0.64 4.68; Si -3.08 -3.85 -0.77; Si -0.84 3.95 -3.00; Mo 3.80 1.78 2.79; Si -0.83 -2.83 -4.22; Si -3.01 -3.80 1.92; Si -3.00 2.92 3.31; Si 1.44 -1.66 -4.86; Si 3.75 3.90 -0.58; Mo 1.44 -3.93 -3.56; Mo -3.01 0.64 4.66; Si 3.78 -0.50 4.13; Mo -0.82 -0.55 -5.55; Si -0.75 1.76 5.32; Si 3.77 3.97 1.69; Si -0.75 4.03 4.12; Si 1.43 2.84 -4.86; Si 3.70 1.70 -4.20; Si -0.75 -2.75 5.29; Si -3.09 -1.67 -4.89; Mo -3.10 -3.95 -3.56; Si 3.69 3.96 -3.01; Mo 1.51 -3.87 4.66; Mo -5.34 -2.82 -1.65; Si 1.44 0.57 -6.16; Si 1.51 -1.61 5.98; Si -3.10 2.85 -4.87; Mo -5.28 -2.75 2.77; Mo 3.69 -0.55 -5.54; Mo -0.76 -0.50 6.65; Si 3.79 1.77 5.32; Mo -3.01 -3.87 4.66; Si 1.51 2.91 5.98; Mo -0.83 3.97 -5.55; Si -3.02 -1.61 5.97; Si 3.79 4.04 4.11; Si -3.09 0.58 -6.16; Si -0.82 1.73 -6.86; Si -3.02 2.91 5.97; Si -5.36 -2.82 -4.20; Si -0.82 -2.79 -6.86; Si 1.44 -3.94 -6.16; Si 1.51 0.62 7.28; Mo 3.77 -0.50 6.66; Mo 3.70 3.97 -5.55; Mo 1.44 -1.67 -7.47; Mo -0.76 4.02 6.65; Si -3.02 0.62 7.27; Si -3.09 -3.95 -6.16; Si 3.71 1.72 -6.85; Si -5.28 -2.76 5.31; Mo 1.44 2.85 -7.46; Si -0.76 1.77 7.96; Si -0.82 -0.55 -8.15; Mo -3.08 -1.67 -7.47; Si 1.50 -3.89 7.27; Si -0.76 -2.75 7.96; Mo -3.08 2.85 -7.47; Mo 3.77 4.02 6.65; Si -3.02 -3.89 7.27; Mo 1.50 -1.63 8.57; Si 1.45 0.60 -8.81; Si 3.71 -0.55 -8.14; Si 3.77 1.77 7.96; Si -0.82 3.97 -8.14; Si -5.35 -2.79 -6.85; Mo 1.50 2.89 8.58; Mo -3.03 -1.63 8.57; Si -0.77 -0.52 9.25; Si -3.08 0.60 -8.81; Mo -3.03 2.89 8.57; Mo -0.81 1.72 -9.46; Si 1.45 -3.92 -8.81; Si 3.71 3.96 -8.15; Mo -0.81 -2.80 -9.46; Si -5.29 -2.75 7.96; Si 3.76 -0.52 9.25; Si 1.49 0.63 9.92; Si -0.77 4.00 9.25; Si -3.08 -3.92 -8.81; Si 1.45 -1.66 -10.00; Mo 3.72 1.72 -9.46; Si -3.03 0.63 9.92; Si 1.45 2.86 -9.99; Si -3.07 -1.66 -10.00; Mo -0.77 1.75 10.57; Si 1.49 -3.89 9.92; Si 3.76 4.00 9.25; Si -3.07 2.86 -10.00; Si -0.80 -0.53 -10.81; Mo -0.77 -2.77 10.57; Si -3.03 -3.89 9.92; Mo -5.34 -2.80 -9.46; Si 1.49 -1.64 11.10; Mo 3.76 1.75 10.57; Si 3.72 -0.54 -10.81; Mo 1.46 0.60 -11.35; Si -0.80 3.98 -10.81; Si 1.49 2.88 11.10; Si -3.04 -1.64 11.10; Mo -3.07 0.60 -11.35; Si -3.04 2.88 11.10; Si -0.78 -0.52 11.91; Mo 1.46 -3.92 -11.35; Si 3.72 3.98 -10.81; Mo -5.30 -2.77 10.57; Si -0.79 1.65 -12.20; Mo -3.07 -3.92 -11.35; Si 3.75 -0.52 11.91; Mo 1.48 0.61 12.46; Si -0.79 -2.87 -12.20; Si -0.78 4.00 11.91; Si 1.47 -1.59 -12.42; Mo -3.04 0.61 12.46; Si 1.47 2.93 -12.42; Si 3.74 1.65 -12.20; Si -3.06 -1.59 -12.42; Si 3.75 4.00 11.91; Si -3.06 2.93 -12.42; Mo 1.48 -3.91 12.46; Mo -3.04 -3.91 12.46; Si -0.79 1.65 13.31; Mo -0.79 -0.57 -13.55; Si -5.32 -2.87 -12.20; Si -0.79 -2.87 13.31; Si 1.47 -1.59 13.52; Si 1.47 2.93 13.52; Si 3.74 1.65 13.31; Si -3.06 -1.59 13.52; Mo 3.74 -0.57 -13.55; Mo -0.79 3.95 -13.55; Si -3.06 2.93 13.52; Mo 3.74 3.95 -13.55; Si -5.32 -2.87 13.31"}, "run_times": ["relaxations with the learned potential PET-MAD, which propose the guest's sites, 3 runs (81 to 168 atoms): 136 to 305 s each on 16 vCPUs (AMD EPYC).", "r²SCAN relaxation, 21 runs (81 to 169 atoms): 67 to 790 s each on 8 vCPUs (AMD EPYC).", "r²SCAN single point, with a search for lower electronic states, in the DFT code, 5 runs (81 to 82 atoms): 309 to 489 s each on 8 vCPUs (AMD EPYC).", "PBEsol stresses of the perfect crystal, for its lattice, in the DFT code (3 atoms): 20 s on 16 vCPUs (AMD EPYC).", "PBEsol single point, with a search for lower electronic states, in the DFT code, 4 runs (81 to 82 atoms): 178 to 201 s each on 8 vCPUs (AMD EPYC, Intel Xeon).", "RPBE stresses of the perfect crystal, for its lattice, in the DFT code (3 atoms): 19 s on 16 vCPUs (AMD EPYC).", "RPBE single point, with a search for lower electronic states, in the DFT code, 4 runs (81 to 82 atoms): 123 to 208 s each on 8 vCPUs (AMD EPYC).", "r²SCAN single point, with a search for lower electronic states, in the DFT code, 4 runs (168 to 433 atoms): 46 to 118 s each on one H100.", "r²SCAN single point, with a search for lower electronic states, in the DFT code, 7 runs (168 to 169 atoms): 39 to 65 s each on one H200.", "PBEsol single point, with a search for lower electronic states, in the DFT code, 3 runs (168 to 169 atoms): 22 to 45 s each on one H200.", "PBEsol single point, with a search for lower electronic states, in the DFT code, 3 runs (168 to 433 atoms): 28 to 38 s each on one H100.", "RPBE single point, with a search for lower electronic states, in the DFT code, 4 runs (168 to 169 atoms): 25 to 42 s each on one H200.", "r²SCAN relaxation, 7 runs (168 to 169 atoms): 13 to 21 s each on one H200.", "rev-vdW-DF2 stresses of the perfect crystal, for its lattice, in the DFT code (3 atoms): 36 s on 16 vCPUs (Intel Xeon).", "rev-vdW-DF2 single point, with a search for lower electronic states, in the DFT code, 2 runs (81 to 82 atoms): 142 to 218 s each on 8 vCPUs (AMD EPYC, Intel Xeon).", "r²SCAN relaxation (433 atoms): 20 s on one H100.", "RPBE single point, with a search for lower electronic states, in the DFT code, 2 runs (432 to 433 atoms): 32 to 40 s each on one H100.", "rev-vdW-DF2 single point, with a search for lower electronic states, in the DFT code, 2 runs (432 to 433 atoms): 28 to 55 s each on one H100."]}